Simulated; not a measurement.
{"formula": "MnPt3Se8", "space_group": "R-3m", "property": "orbital make-up of the electronic states", "method": {"name": "r²SCAN+rVV10, with Löwdin's projections of the states", "program": "our DFT code", "known_error": "In our tests on 61 crystals, our DFT code and VASP agreed within 0.05 eV on a centre and 1 point on a share nine times in ten, but another choice of orbitals often changes a share by 10 to 60% of itself, and typically moves a centre by 0.1 eV, or by 0.3 for an early metal's d and 0.7 for a metal's p."}, "notes": ["Our DFT code projects the states on free atoms' orbitals, made orthogonal by Löwdin's method, and our own script averages over energy, so counts and shares are approximate.", "A shell's centre is the mean energy of the middle 80% of its filled states, over all its element's atoms, and its marks are the means around their 10% and 90% points. Its count includes its share of the bonds, so a formally empty shell has one too.", "Energies are from the valence-band top, and states are counted down to −12 eV, or −17 for Se 4p. A shell may have gaps between its marks, so its centre is a mean and needn't be a level. Weight in a distant band can pull a mark far out, and the centre too.", "The shares of the highest filled and the lowest empty state are means over any states that are degenerate with them. Those within 0.3 eV can differ, since a flatter band nearby can outweigh that state.", "The rest of the states lies in shells that aren't named, such as most elements' outer s, or in no orbital, as between the atoms. Most metals' empty p shells aren't projected on, so their neighbours' counts and shares take in part of that weight.", "These states are calculated without spin–orbit coupling, which would split Pt 5d and Se 4p, and could mix or swap the make-up of the band edges.", "The remaining notes are on the crystal's structure and ground state.", "r²SCAN+rVV10 can choose the wrong magnetic order, or give one to a crystal that really has none."], "caution": "The crystal's structure or ground state is in some doubt; see the notes after the results.", "structure": {"cell": {"a": 7.307, "c": 17.502}, "sites": [["Mn", "3a", 0, 0, 0], ["Pt", "9e", 0.5, 0, 0], ["Se", "6c", 0, 0, 0.2569], ["Se", "18h", 0.1659, 0.8341, 0.0774]], "relaxed_in": "r²SCAN+rVV10", "starting_structure": "a calculated one from the Alexandria database"}, "values": {"filled_shells": {"Mn 3d": {"electrons_per_atom": 5.3, "centre_eV": -3.55, "lower_mark_eV": -5.0, "upper_mark_eV": -2.1}, "Pt 5d": {"electrons_per_atom": 8.4, "centre_eV": -4.19, "lower_mark_eV": -5.9, "upper_mark_eV": -1.9}, "Se 4p": {"electrons_per_atom": 4.3, "centre_eV": -3.38, "lower_mark_eV": -6.0, "upper_mark_eV": -0.9}}, "shares_within_0.3_eV_of_the_valence_band_top_percent": {"Se 4p": 93, "Pt 5d": 4, "Mn 3d": 1, "the rest": 2}, "shares_within_0.3_eV_of_the_conduction_band_bottom_percent": {"Se 4p": 58, "Mn 3d": 28, "Pt 5d": 8, "the rest": 5}, "shares_of_the_highest_filled_state_percent": {"Se 4p": 99, "the rest": 1}, "shares_of_the_lowest_empty_state_percent": {"Se 4p": 56, "Mn 3d": 37, "Pt 5d": 3, "the rest": 5}}, "ground_state": {"method": "r²SCAN+rVV10", "program": "our DFT code", "energy_above_hull_meV_per_atom": 28, "magnetic_order": "antiferromagnetic"}, "notes_on_the_results": {"notes": ["The remaining notes are on the crystal's structure and ground state.", "Calculated moments can open a gap as narrow as this crystal's in one that is really a metal, as r²SCAN's do in TaSe₂, though a real gap may also be wider."]}, "run_times": {"this_property": ["Our DFT code, r²SCAN+rVV10 single point with density of states (24 atoms, 48 k-points, 384-point k-mesh for the density of states, spin-polarised): 2.9 min on 16 vCPUs (AMD EPYC)."]}}